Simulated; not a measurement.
{"material": "amorphous W₅₃Y₄₇", "family": "amorphous metals", "design": {"base": "W", "second": "Y", "second_percent": 47, "third": null, "third_percent": 0, "fourth": null, "fourth_percent": 0}, "nominal_atomic_percent": {"W": 53.0, "Y": 47.0}, "method": "One cell of this glass, which learned potentials quenched from the melt and DFT then relaxed. One cell's values scatter about the glass's. So fast a quench leaves more disorder than a real glass has, and the composition may really crystallise or unmix. VASP then calculated the cells in r²SCAN at one k-point, without spin. A cell counts as relaxed if no force is over 0.15 eV/Å. For the moduli, our DFT code relaxed the atoms of this cell further, to a tolerance of 0.01 eV/Å, in r²SCAN at one k-point, at VASP's volume and with spin treated as in VASP. Atoms moved by up to 0.96 Å, so the moduli are of a slightly different structure from the other values'. Our DFT code then relaxed the atoms again under each of six strains, at ±1%. A cell gives no moduli if an atom then moves by over 0.15 Å. One k-point is coarse for a metal, so a finer mesh could move the moduli either way. The moduli are Voigt's averages, an upper bound. Neighbours are counted within the mean of their solid-angle shells, and their means are over the atoms. The mean bond length is over all those pairs. The check against measurements used each kind of bond's median instead, and not this mean. The formation energy is from the elements' crystals and molecules, whose runs had their own cutoff and k-meshes, with no correction.", "check_against_measurements": {"summary": "Against measurements on amorphous metals, this method's mean error, and its root-mean-square error in a change, were: density 3% high and 9% (31 cases); Young's modulus 9% low and 17% (58 cases, and 2 with no value). Over amorphous materials of all sorts, they were 1% high and 2% for 50 bond lengths, and 1% high and 13% for 53 coordination numbers. No formation energy or thermal conductivity was compared. Magnetisations were compared almost only for alloys rich in Fe, Co and Ni. The spins start parallel, so a dilute alloy can keep a moment here and really be no ferromagnet, as Co₄₅Y₅₅ did, with 0.12 T. Moduli for which DFT relaxed the atoms under strain, as here, weren't compared with measurements. In those that were, a learned potential proposed how the atoms shift, which relaxes them less fully, and so gives stiffer values. So this record's method is probably further below measured moduli, on average, than that comparison shows.", "properties": {"density": {"bar": "missed, with an error in a change of 9%, against a bar of 5.5% and 80% for predicting no change", "least_change_taken_as_resolved": "10%"}, "Young's modulus": {"bar": "unchecked", "least_change_taken_as_resolved": "22%"}}}, "caution": "Some of these results are doubtful; see the notes after them.", "atoms_in_the_cell": {"W": 52, "Y": 46}, "density_g_per_cm3": 9.798, "youngs_modulus_gpa": 57.4, "mean_coordination": 12.082, "mean_bond_length_angstrom": 3.223, "formation_energy_ev_per_atom": 0.428, "bulk_modulus_gpa": 77.87, "shear_modulus_gpa": 20.84, "failures": [], "structure_from_the_learned_potential": {"cubic_cell_side_angstrom": 13.242, "positions_angstrom": {"W": [[3.17, 12.022, 9.424], [0.831, 10.809, 2.457], [12.142, 12.869, 2.694], [9.515, 3.077, 9.248], [4.168, 7.464, 10.745], [11.786, 2.217, 10.543], [1.696, 2.519, 13.028], [6.756, 12.715, 6.863], [5.754, 1.869, 2.473], [11.041, 4.847, 0.737], [10.214, 11.72, 3.974], [1.799, 10.671, 13.002], [6.867, 7.908, 2.956], [10.418, 10.776, 11.736], [11.024, 7.096, 8.6], [8.766, 8.351, 8.655], [0.226, 4.085, 1.282], [9.715, 8.312, 11.132], [8.571, 9.545, 3.572], [9.747, 1.275, 3.747], [3.485, 11.754, 1.808], [3.336, 1.137, 1.717], [10.98, 8.005, 0.319], [8.825, 5.712, 10.027], [1.372, 12.982, 3.689], [5.333, 9.981, 2.563], [4.388, 11.88, 7.303], [2.351, 5.208, 12.491], [0.887, 1.985, 2.598], [3.009, 9.125, 1.87], [9.47, 5.441, 7.536], [10.124, 3.699, 11.737], [12.117, 6.605, 2.517], [5.924, 5.659, 11.083], [11.577, 2.735, 2.69], [6.959, 7.996, 11.17], [11.35, 9.699, 2.603], [2.356, 7.936, 12.63], [2.618, 9.774, 10.725], [12.187, 11.094, 0.414], [0.347, 8.641, 1.108], [13.065, 4.059, 11.735], [7.941, 1.303, 8.156], [1.132, 13.033, 0.839], [0.486, 8.362, 3.651], [9.516, 2.749, 6.671], [9.535, 7.241, 2.487], [7.908, 10.473, 11.25], [0.028, 6.397, 13.034], [9.236, 0.205, 5.951], [6.785, 6.787, 8.815], [11.239, 6.133, 11.304]], "Y": [[9.396, 0.491, 11.26], [6.708, 4.107, 7.851], [4.74, 3.522, 0.277], [4.937, 10.148, 12.536], [11.777, 9.871, 8.591], [2.829, 10.338, 4.709], [12.329, 1.454, 5.297], [5.693, 9.763, 9.033], [4.055, 7.218, 4.27], [2.125, 6.153, 2.047], [6.944, 2.284, 5.051], [4.576, 1.481, 7.877], [8.896, 11.583, 8.876], [0.068, 12.341, 10.973], [3.338, 0.185, 11.991], [7.579, 6.921, 5.749], [10.889, 7.819, 5.243], [3.677, 4.077, 10.138], [6.158, 13.061, 0.478], [8.4, 5.973, 13.087], [8.128, 9.377, 0.627], [6.122, 12.875, 10.023], [0.597, 7.188, 6.461], [12.718, 10.976, 5.303], [2.208, 9.666, 7.951], [1.132, 6.508, 9.927], [9.134, 10.381, 6.249], [9.955, 4.588, 4.235], [11.938, 1.478, 0.109], [4.254, 0.125, 4.56], [6.68, 4.954, 2.929], [5.992, 9.785, 5.653], [8.584, 2.612, 1.272], [7.193, 12.352, 3.658], [12.851, 8.957, 11.38], [12.147, 4.275, 8.292], [9.509, 12.283, 1.191], [0.202, 4.619, 4.396], [1.659, 13.119, 6.975], [1.31, 1.969, 9.743], [5.067, 7.047, 0.598], [4.077, 6.676, 7.737], [11.323, 0.592, 8.314], [7.077, 2.925, 11.087], [2.312, 3.756, 6.871], [3.659, 3.427, 3.772]]}}, "structure_relaxed_by_dft": {"cubic_cell_side_angstrom": 13.225, "positions_angstrom": {"W": [[3.076, 12.027, 9.393], [0.849, 10.816, 2.491], [12.052, 12.826, 2.741], [9.464, 3.068, 9.151], [4.193, 7.524, 10.674], [11.88, 2.133, 10.606], [1.622, 2.347, 13.096], [6.793, 12.712, 6.843], [5.68, 1.876, 2.432], [11.009, 4.879, 0.751], [10.201, 11.621, 3.99], [1.811, 10.616, 13.026], [6.829, 7.814, 2.898], [10.401, 10.811, 11.728], [11.064, 7.105, 8.608], [8.844, 8.404, 8.688], [0.186, 4.102, 1.28], [9.753, 8.364, 11.121], [8.53, 9.454, 3.572], [9.658, 1.19, 3.698], [3.424, 11.709, 1.808], [3.255, 1.123, 1.773], [11.003, 8.045, 0.272], [8.881, 5.639, 9.904], [1.365, 13.031, 3.703], [5.348, 9.912, 2.571], [4.431, 11.95, 7.382], [2.207, 5.059, 12.518], [0.754, 2.004, 2.595], [3.022, 9.073, 1.876], [9.534, 5.454, 7.398], [10.14, 3.724, 11.616], [12.181, 6.621, 2.54], [6.115, 5.798, 10.877], [11.473, 2.8, 2.749], [7.071, 8.097, 11.052], [11.415, 9.644, 2.663], [2.378, 7.836, 12.574], [2.604, 9.746, 10.709], [12.17, 11.008, 0.457], [0.393, 8.619, 1.093], [12.988, 4.078, 11.745], [7.919, 1.356, 8.12], [1.071, 12.989, 0.87], [0.556, 8.389, 3.683], [9.589, 2.752, 6.579], [9.663, 7.306, 2.429], [7.877, 10.664, 11.38], [0.031, 6.401, 13.018], [9.241, 0.146, 5.943], [6.843, 6.87, 8.631], [11.227, 6.163, 11.288]], "Y": [[9.411, 0.538, 11.225], [6.755, 4.161, 7.72], [4.633, 3.394, 0.212], [4.925, 10.098, 12.492], [11.669, 9.954, 8.636], [2.865, 10.339, 4.739], [12.245, 1.431, 5.308], [5.621, 9.788, 8.954], [4.127, 7.255, 4.353], [2.136, 6.12, 2.138], [6.998, 2.238, 5.028], [4.608, 1.582, 7.879], [8.776, 11.586, 8.894], [0.098, 12.356, 11.002], [3.351, 0.052, 12.037], [7.625, 6.977, 5.674], [10.955, 7.815, 5.26], [3.781, 4.145, 10.168], [6.204, 12.937, 0.501], [8.38, 6.015, 13.037], [8.056, 9.298, 0.603], [6.045, 12.934, 10.072], [0.72, 7.133, 6.387], [12.719, 10.983, 5.361], [2.098, 9.586, 8.006], [1.19, 6.44, 9.893], [9.201, 10.345, 6.264], [9.764, 4.676, 4.125], [11.82, 1.462, 0.187], [4.271, 0.182, 4.638], [6.452, 4.916, 2.907], [6.067, 9.827, 5.587], [8.578, 2.587, 1.226], [7.184, 12.364, 3.674], [12.896, 8.944, 11.323], [12.118, 4.223, 8.349], [9.459, 12.125, 1.161], [13.213, 4.568, 4.496], [1.635, 13.202, 7.008], [1.408, 1.974, 9.84], [5.026, 6.954, 0.533], [4.097, 6.558, 7.765], [11.321, 0.558, 8.272], [7.117, 2.993, 11.038], [2.241, 3.693, 6.889], [3.53, 3.395, 3.77]]}}, "notes_on_the_results": {"known_limit": "A later test found that the cells of amorphous W₅₃Y₄₇ have partly unmixed. On average, W is 68% of the atoms in a cell's richer half and 33% in the other, where a random mix would give about 61% and 45%. The means over the cells may therefore depend on their size, and needn't be a uniform film's."}, "run_times": ["melt and quench on the learned potential PET-MAD-S 1.6, 6 runs (98 to 102 atoms): 3,954 to 7,108 s each on 4 vCPUs (AMD EPYC, Intel Xeon).", "tight r²SCAN relaxation in our DFT code, 6 runs (98 to 102 atoms): 46 to 120 s each on 16 vCPUs (AMD EPYC, Intel Xeon).", "r²SCAN relaxations in our DFT code at a strain of each sign, 26 runs (98 to 102 atoms): 58 to 174 s each on 16 vCPUs (AMD EPYC, Intel Xeon)."]}